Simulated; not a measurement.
{"material": "amorphous In₂O₃", "defect": "W in place of In", "method": "These results are calculated by density functional theory, in the hybrid HSE06 unless a key names another functional. The film is modelled by 6 periodic cells, with no surface, which were chosen from 8 for a low energy and a wide gap. First the learned potential PET-MAD-S 1.6 quenched them from the melt at about 60 K/ps, with springs to keep hot anions from pairing. r²SCAN then aged each by keeping whichever of over 100 local disturbances lowered it, and r²SCAN+rVV10 relaxed it to zero stress. Plain r²SCAN then relaxed its atoms once more. Each site is a random In atom of a cell. The film only relaxes about the defect, and isn't melted or annealed with it, so an impurity that was there during growth may be bonded otherwise. Our plane-wave PAW DFT code relaxed each charge at fixed volume and spin, first in r²SCAN (500 eV) from distorted starts and from the neighbouring charges' structures, and then in HSE06 (450 eV) from the best of those, at the k-point (¼, ¼, ¼), with Γ too for the band edges. Spin–orbit coupling and zero-point motion are left out. Charged cells have Kumagai and Oba's correction, and vertical levels that of Gake et al., both in our own code, with the film's dielectric constants from perturbation theory in r²SCAN, at Γ in one to three of its cells.", "known_error": "In our tests, mostly on vacancies, H and main-group guests in oxides and nitrides, a site's thermodynamic level in HSE06 moved by 0.05 eV in VASP at the same structures (root mean square), by 0.2 in a cell four times as large, and by 0.2 with 60% more starts, which moved a mean of six sites by 0.1. Most hardly moved, and a few by 1 eV or more. Those starts moved HSE06's vertical levels by 0.4 eV, and formation energies in both HSE06 and r²SCAN by 0.2, apart from two sites in Si₃N₄. Where we compared them, HSE06's gaps of such cells lay from about 1.5 eV under measured ones (SiO₂ and AlN) to about 1 over (Nb₂O₅), so whether a level near an edge is in a real film's gap isn't settled.", "check_against_measurements": "In HSE06, eleven vertical levels in amorphous oxides were 0.9 eV from measured absorption, photoemission and detrapping energies (root mean square), which misses our bar of 0.6, though an absorption also has the attraction that these leave out. The error in a change was 1.2 eV, against 2.1 for predicting none. HSE06's thermodynamic levels in two silicate glasses failed against redox potentials in melts: under 80% of pairs were in order, and changes were worse than predicting none. A melt compensates each charge and these cells don't, and the errors follow the defect's charge, by about 1 eV for each unit.", "definitions": "A level is the Fermi level at which two relaxed charges are equal in energy, whatever barrier lies between them. A vertical level keeps the atoms of its first charge, and has no attraction between electron and hole. Each method's edges are its own highest filled and lowest empty levels of the same cell with nothing added. They can be tail states, and they and the film's own traps can lie on the miscoordinated atoms that a fast quench leaves. U is the level at which a charge gains an electron less that at which it loses one. It is given only at sites where every carrier is on or beside the defect, and the spin on the W changes in both steps with no bond between anions made or broken, so its mean needn't be the difference of the mean levels. A carrier counts as spread if under about half of it lies in a sphere of 15 atoms' volume. So small a cell can't hold a shallow, hydrogen-like state. A state with no unpaired electron is spin-restricted. Each method has its own state of each charge, which is the lowest that it found, except that one with a spread carrier has to be 0.7 eV lower to count, and one with a carrier trapped elsewhere 0.5 eV. Charges that weren't tried can be lower, as the film itself can trap further carriers. A bond is any contact within 0.45 Å of the covalent radii's sum that no third atom bridges at over 80°. Formation energies have the Fermi level at the method's own valence edge, and exchange atoms with bcc W and tetragonal In. They leave out what the glass itself gained, where undoing the defect shows a gain. If the W held all the change, its formal valence would be the charge plus 3. An atom's spin or share is that in its Voronoi cell.", "charges_tried": ["+3", "+2", "+1", "0", "−1"], "site": "2 of 6", "place_angstrom": [4.22, 0.92, 9.65], "bonds_of_the_In_that_was_there_in_r2scan": "O at 2.04, O at 2.06, O at 2.14, O at 2.18, O at 2.25 Å", "the_host_cells_atoms_by_number_of_bonds_in_r2scan": {"In": {"5": 19, "6": 22, "7": 1}, "O": {"3": 18, "4": 45}}, "structure_before_relaxing_made_from_the_r2scan_host": {"lattice_angstrom": [[11.011, 0.068, -0.165], [0.068, 11.144, -0.133], [-0.165, -0.133, 11.095]], "positions_angstrom": {"In1": [7.03, -0.02, 6.07], "In2": [4.35, 1.04, 2.38], "In3": [1.5, 3.74, 6.11], "In4": [4.07, 0.59, 5.66], "In5": [9.76, 1.9, 5.85], "In6": [2.06, 3.99, 1.46], "In7": [8.96, 6.76, 9.19], "In8": [4.43, 3.68, 4.16], "In9": [1.28, 1.37, 3.25], "In10": [10.32, 9.56, 10.02], "In11": [7.34, 2.62, 3.41], "In12": [8.69, 1.76, 9.04], "In13": [-0.02, 4.13, 9.11], "In14": [7.25, 8.34, 1.1], "In15": [4.7, 8.83, 3.57], "In16": [3.18, 4.11, 9.5], "In17": [10.09, 4.4, 3.82], "In18": [7.63, 0.73, 0.72], "In19": [4.25, 5.98, 6.35], "In20": [1.49, 9.85, 4.96], "In21": [9.9, 9.94, 6.85], "In22": [6.92, 6.03, 3.45], "In23": [5.56, 6.45, 9.33], "In24": [1.92, 6.56, 4.07], "In25": [0.68, 6.75, 7.15], "In26": [6.13, 3.58, 0.26], "In27": [6.62, 7.95, 6.31], "In28": [1.81, 6.92, 10.54], "In29": [9.26, 10.92, 3.19], "In30": [5.74, 3.12, 7.5], "In31": [9.79, 3.22, 0.81], "In32": [9.64, 7.81, 4.27], "In33": [10.13, 6.5, 1.19], "In34": [7.06, 9.64, 9.37], "In35": [8.12, 4.97, 6.66], "In36": [1.24, 9.05, 1.87], "In37": [1.43, 0.95, 7.62], "In38": [1.14, 0.89, 10.77], "In39": [4.53, 5.98, 1.22], "In40": [3.15, 8.77, 7.74], "In41": [4.33, 9.76, 0.11], "O42": [5.11, 10.19, 2.05], "O43": [9.52, 5.24, 10.54], "O44": [8.65, 11.01, 9.92], "O45": [2.85, 0.16, 3.95], "O46": [2.54, 7.28, 6.13], "O47": [4.61, 4.86, 8.09], "O48": [2.59, 8.57, 3.64], "O49": [8.52, 7.2, 2.42], "O50": [8.08, 10.14, 1.71], "O51": [0.18, 7.49, 3.02], "O52": [2.35, 1.99, 9.32], "O53": [7.79, 3.33, 7.94], "O54": [5.53, 1.05, 7.16], "O55": [5.88, -0.08, 10.57], "O56": [8.72, 9.61, 4.87], "O57": [3.71, 6.19, 10.29], "O58": [3.35, 0.65, 0.51], "O59": [6.16, 1.99, 1.69], "O60": [5.39, 7.1, 4.83], "O61": [9.91, 8.45, 8.28], "O62": [7.83, 2.53, 10.87], "O63": [9.98, 5.62, 7.68], "O64": [8.27, 4.38, 2.69], "O65": [6.4, 5.63, 0.02], "O66": [8.12, 6.62, 5.2], "O67": [0.27, 2.66, 4.56], "O68": [1.69, 4.87, 7.91], "O69": [3.0, 2.7, 2.93], "O70": [0.55, 10.55, 0.57], "O71": [0.06, 2.7, 7.42], "O72": [5.48, 9.96, 5.2], "O73": [7.41, 9.51, 7.35], "O74": [1.59, 7.82, 8.71], "O75": [5.72, 7.46, 2.23], "O76": [2.99, 4.85, 5.04], "O77": [5.36, 1.8, 4.26], "O78": [8.74, 3.63, 5.21], "O79": [0.32, 10.54, 3.27], "O80": [2.81, 2.13, 6.41], "O81": [2.68, 5.85, 2.25], "O82": [4.92, 7.66, 7.63], "O83": [0.08, 0.13, 6.09], "O84": [0.31, 5.56, 5.18], "O85": [8.73, 0.65, 7.25], "O86": [5.87, 4.4, 5.75], "O87": [5.76, 8.32, 10.48], "O88": [10.94, 4.69, 1.92], "O89": [8.12, 1.07, 4.62], "O90": [10.43, 2.46, 10.0], "O91": [9.04, 1.66, 2.17], "O92": [0.21, 7.83, 0.25], "O93": [3.97, 3.93, 0.47], "O94": [3.68, 10.12, 9.2], "O95": [0.08, 8.41, 5.86], "O96": [0.82, 2.22, 1.38], "O97": [8.41, 8.28, 10.51], "O98": [1.36, 4.76, 10.62], "O99": [7.26, 6.47, 7.96], "O100": [0.39, 10.95, 8.88], "O101": [2.91, 8.42, 0.78], "O102": [5.14, 2.74, 9.5], "O103": [5.55, 4.65, 2.72], "O104": [2.72, 10.44, 6.56], "W105": [4.22, 0.92, 9.65]}}, "gap_in_hse06_ev": 2.09, "gap_in_r2scan_ev": 1.08, "levels": [{"charges": "+3/+2", "above_valence_edge_in_hse06_ev": 2.39, "below_conduction_edge_in_hse06_ev": -0.3, "notes_on_hse06": ["Here it lies above the conduction edge, so charge +2 is at best metastable."]}, {"charges": "+2/+1", "above_valence_edge_in_hse06_ev": null, "below_conduction_edge_in_hse06_ev": null, "notes_on_hse06": ["Here there is no value, as a carrier is spread over the cell at charge +1."]}, {"charges": "+1/0", "above_valence_edge_in_hse06_ev": null, "below_conduction_edge_in_hse06_ev": null, "notes_on_hse06": ["Here there is no value, as a carrier is spread over the cell at charge +1 and 0."]}, {"charges": "0/−1", "above_valence_edge_in_hse06_ev": null, "below_conduction_edge_in_hse06_ev": null, "notes_on_hse06": ["Here there is no value, as a carrier is spread over the cell at charge 0 and −1."]}], "vertical_levels": [{"from_charge": "+2", "to_charge": "+3", "above_valence_edge_in_hse06_ev": 1.23, "below_conduction_edge_in_hse06_ev": 0.87}], "states_in_hse06": [{"charge": "+3", "unpaired_electrons": 0, "lowest_of_the_charges_tried_at_fermi_levels": "throughout the gap", "formation_energy_in_r2scan_ev": -5.53, "correction_included_in_hse06_ev": 1.17, "bonds_of_the_added_W": "O at 1.78, O at 1.81, O at 1.81, O at 1.91, O at 2.01 Å", "unpaired_electrons_tried_in_either_method": [0], "starts": {"HSE06": 1, "r²SCAN": 6}, "largest_force_ev_per_angstrom": 0.018, "relaxed_positions_of_atoms_that_moved_over_0.15_angstrom": {"In2": [4.42, 1.05, 2.6], "In16": [3.09, 4.32, 9.51], "In31": [9.66, 3.31, 0.84], "In38": [0.75, 0.96, 10.74], "In41": [4.52, 9.61, 0.34], "O42": [5.08, 10.24, 2.19], "O47": [4.64, 4.73, 8.18], "O52": [2.45, 1.77, 9.5], "O55": [5.7, -0.09, 10.62], "O58": [3.55, 0.69, 0.53], "O80": [2.82, 2.09, 6.58], "O90": [10.29, 2.52, 10.02], "O94": [3.8, 10.49, 8.95], "O101": [2.81, 8.63, 0.66], "O102": [5.12, 2.27, 9.55], "W105": [4.06, 0.86, 9.96]}}, {"charge": "+2", "unpaired_electrons": 1, "carriers": "on or beside the defect", "correction_included_in_hse06_ev": 0.57, "bonds_of_the_added_W": "O at 1.83, O at 1.87, O at 1.89, O at 2.01, O at 2.03 Å", "atoms_with_most_spin": [{"atom": "W105", "spin": 0.72}], "other_minima": [{"uncorrected_energy_over_this_in_hse06_ev": 0.14, "unpaired_electrons": 1, "carriers": "some spread over the cell"}], "unpaired_electrons_tried_in_either_method": [1], "starts": {"HSE06": 3, "r²SCAN": 8}, "largest_force_ev_per_angstrom": 0.029, "relaxed_positions_of_atoms_that_moved_over_0.15_angstrom": {"In38": [0.99, 0.97, 10.75], "O52": [2.47, 1.88, 9.38], "O58": [3.46, 0.77, 0.41], "O94": [3.8, 10.32, 9.11], "O102": [5.18, 2.38, 9.55], "W105": [4.18, 0.89, 9.85]}}, {"charge": "+1", "unpaired_electrons": 0, "carriers": "some spread over the cell", "bonds_of_the_added_W": "O at 1.78, O at 1.81, O at 1.82, O at 1.91, O at 2.00 Å", "other_minima": [{"uncorrected_energy_over_this_in_hse06_ev": 0.06, "unpaired_electrons": 2}], "unpaired_electrons_tried_in_either_method": [0, 2], "starts": {"HSE06": 4, "r²SCAN": 12}, "largest_force_ev_per_angstrom": 0.022, "relaxed_positions_of_atoms_that_moved_over_0.15_angstrom": {"In2": [4.4, 1.05, 2.61], "In16": [3.09, 4.3, 9.5], "In26": [6.09, 3.62, 0.41], "In31": [9.65, 3.31, 0.85], "In38": [0.75, 0.96, 10.74], "In41": [4.51, 9.61, 0.35], "O42": [5.07, 10.24, 2.2], "O47": [4.64, 4.74, 8.18], "O52": [2.44, 1.79, 9.51], "O55": [5.69, -0.08, 10.62], "O58": [3.53, 0.68, 0.53], "O80": [2.83, 2.1, 6.59], "O90": [10.28, 2.51, 10.02], "O94": [3.8, 10.51, 8.94], "O101": [2.81, 8.61, 0.66], "O102": [5.11, 2.28, 9.55], "W105": [4.05, 0.87, 9.97]}}, {"charge": "0", "unpaired_electrons": 1, "carriers": "some spread over the cell", "bonds_of_the_added_W": "O at 1.82, O at 1.86, O at 1.90, O at 2.02, O at 2.03 Å", "atoms_with_most_spin": [{"atom": "W105", "spin": 0.74}], "other_minima": [{"uncorrected_energy_over_this_in_hse06_ev": 0.68, "unpaired_electrons": 3}], "unpaired_electrons_tried_in_either_method": [1, 3], "starts": {"HSE06": 4, "r²SCAN": 12}, "largest_force_ev_per_angstrom": 0.044, "relaxed_positions_of_atoms_that_moved_over_0.15_angstrom": {"In38": [1.0, 0.96, 10.75], "O52": [2.47, 1.88, 9.37], "O58": [3.47, 0.76, 0.39], "O94": [3.81, 10.33, 9.08], "O102": [5.18, 2.39, 9.56], "W105": [4.19, 0.89, 9.83]}}, {"charge": "−1", "unpaired_electrons": 2, "carriers": "some spread over the cell", "bonds_of_the_added_W": "O at 1.94, O at 1.98, O at 2.02, O at 2.05, O at 2.07, O at 2.47 Å", "atoms_with_most_spin": [{"atom": "W105", "spin": 1.49}], "other_minima": [{"uncorrected_energy_over_this_in_hse06_ev": 0.38, "unpaired_electrons": 0}], "unpaired_electrons_tried_in_either_method": [0, 2, 4], "starts": {"HSE06": 4, "r²SCAN": 14}, "largest_force_ev_per_angstrom": 0.026, "relaxed_positions_of_atoms_that_moved_over_0.15_angstrom": {"In1": [6.92, 0.04, 6.15], "In21": [9.77, 9.87, 6.73], "O52": [2.55, 1.93, 9.26], "O54": [5.36, 1.06, 7.33], "O55": [5.94, 0.02, 10.35], "O58": [3.54, 0.72, 0.28], "O100": [0.54, 11.01, 8.97], "O102": [5.27, 2.58, 9.58]}}]}